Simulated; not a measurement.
{"subject": "Segregation of H to the coincidence interface of Cu(111) with two sheets of 2H-MoS2", "series": ["Guests at the coincidence interface of Cu(111) with two sheets of 2H-MoS2, in which the guest changes", "H at the interfaces of Cu (fcc), in which the other material or the faces that meet changes"], "method": "Plane-wave PAW r²SCAN+rVV10, at a cutoff of 510 eV, with no spin–orbit coupling, zero-point energy or entropy. The periodic cell has 186 sites and one guest for every 1.04 nm² of the interface, 11.0 Å from its images. Its size is fixed, and its second interface, whose atoms are held, is 12.5 Å away across the Cu. The learned potential PET-MAD proposed forms at the interface from 76 starts. r²SCAN+rVV10 relaxed 11 of those forms, mostly the likeliest to be lowest. The perfect crystal, in a cell of 108 sites, was searched likewise. The starts had the guest both on sites and in holes, and an atom that it replaces goes to the perfect crystal. A guest beside a vacancy wasn't tried, and a large one may lie lower there. Nor was it tried on the sites of the MoS2 or inside that, where it may lie lower. Relaxations ran to 0.015 eV/Å, looser than the program's default, on 4 k-points with a Gaussian smearing of 0.25 eV. Each energy is a single point on 24 k-points, at a smearing of 0.15 eV, with a search for lower electronic states, extrapolated to no smearing. In those the program solves a few k-points and interpolates to the rest, which isn't its default, and the search's trials take a coarser mesh. The other cells' meshes are about as dense. The other methods are such single points on r²SCAN+rVV10's lowest structures, scaled to their own volume of Cu: rev-vdW-DF2 (480 eV, lengths × 1.0138) and RPBE+D4 (480 eV, lengths × 0.998). Neighbours are an element's atoms up to 1.25 times as far as its nearest. A segregation energy is a form's energy less that of the guest's lowest form in the perfect crystal, so a negative one means that the interface binds it. Whether the guest would dissolve or precipitate isn't tested.", "known_errors": "In our tests on 6 cases at interfaces, twice the area moved the lowest segregation energy by 0.04 eV on average (8% of the mean size, and at most 0.11 eV), and the change in the work of separation by 0.07 eV on average (8% of the mean size, and at most 0.18 eV). Harder searches on other potentials found a form over 0.05 eV lower, in the bulk or at the interface, in none of 20 random cases, and on the faces in 4 of 20. None of those tests had a compound wire or SiO2. ", "lab_check": "Too few measurements could be compared to pass or fail our segregation energies at interfaces. Against the only one, a loosely measured enthalpy at Al's interface with Al₂O₃, r²SCAN bound the guest too weakly, by 57% of the measured size.", "clean_interface": {"method": "r²SCAN+rVV10", "surface_cells_of_wire_and_partner": [19, 12], "angle_between_their_shortest_lattice_vectors_deg": 6.6, "wire_strain_percent": 0, "partner_principal_strains_percent": [-0.2, -0.2], "wire_thickness_A": 12.5, "partner_thickness_A": 11.7, "wire_atoms_in_a_full_layer": 19, "wire_atoms_added_at_the_interface": 0, "wires_outer_layers": [{"atoms": 19, "spacing_from_the_partners_first_layer_A": 2.32}], "pairs_across_the_interface": {"Cu-Mo": {"shortest_A": 3.98}, "Cu-S": {"shortest_A": 2.3, "within_2.84_A": {"pairs_per_nm2": 17.3, "mean_A": 2.55}}}, "work_of_separation_J_m2": 1.04, "work_of_parting_one_layer_within_the_wire_J_m2": 3.53, "found_by": "learned potentials' searches over translations and the number of the wire's atoms, with the lowest forms relaxed in r²SCAN+rVV10. The orientation and termination were chosen, and the interface was kept sharp."}, "in_the_perfect_crystal": [{"form": "interstitial", "r²SCAN+rVV10": {"nearest_site_of_the_clean_cell_A": 1.78, "guest_to_neighbours_A": {"Cu": [1.82, 1.82, 1.82, 1.82, 1.82, 1.82]}, "guest_Voronoi_volume_A3": 6.0, "largest_move_of_the_host_A": 0.04, "guest_Bader_charge_e": -0.27, "guest_Hirshfeld_moment_muB": 0.0}, "rev-vdW-DF2": {"guest_Hirshfeld_moment_muB": 0.0}, "RPBE+D4": {"guest_Hirshfeld_moment_muB": 0.0}}, {"form": "interstitial", "r²SCAN+rVV10": {"nearest_site_of_the_clean_cell_A": 1.54, "guest_to_neighbours_A": {"Cu": [1.63, 1.63, 1.63, 1.63]}, "guest_Voronoi_volume_A3": 6.9, "largest_move_of_the_host_A": 0.09, "guest_Bader_charge_e": -0.3, "guest_Hirshfeld_moment_muB": 0.0, "above_the_lowest_eV": 0.23}}], "at_the_interface": [{"form": "interstitial, 0.6 Å from the plane", "such_places_per_nm2": 0.96, "r²SCAN+rVV10": {"nearest_site_of_the_clean_cell_A": 1.54, "guest_to_neighbours_A": {"Cu": [1.62, 1.62, 1.62]}, "guest_Voronoi_volume_A3": 8.7, "largest_move_of_the_host_A": 0.08, "guest_Bader_charge_e": -0.27, "guest_Hirshfeld_moment_muB": 0.0, "segregation_energy_eV": -0.06}, "rev-vdW-DF2": {"guest_Hirshfeld_moment_muB": 0.0}, "RPBE+D4": {"guest_Hirshfeld_moment_muB": 0.0}}, {"form": "interstitial, 0.6 Å from the plane", "such_places_per_nm2": 2.88, "r²SCAN+rVV10": {"nearest_site_of_the_clean_cell_A": 1.49, "guest_to_neighbours_A": {"Cu": [1.63, 1.66, 1.67]}, "guest_Voronoi_volume_A3": 8.6, "largest_move_of_the_host_A": 0.17, "guest_Bader_charge_e": -0.29, "guest_Hirshfeld_moment_muB": 0.0, "segregation_energy_eV": -0.06}}, {"form": "interstitial, 0.6 Å from the plane", "such_places_per_nm2": 0.96, "r²SCAN+rVV10": {"nearest_site_of_the_clean_cell_A": 1.58, "guest_to_neighbours_A": {"Cu": [1.64, 1.65, 1.65]}, "guest_Voronoi_volume_A3": 8.3, "largest_move_of_the_host_A": 0.08, "guest_Bader_charge_e": -0.28, "guest_Hirshfeld_moment_muB": 0.0, "segregation_energy_eV": -0.06}}, {"form": "interstitial, 0.6 Å from the plane", "such_places_per_nm2": 2.88, "r²SCAN+rVV10": {"nearest_site_of_the_clean_cell_A": 1.5, "guest_to_neighbours_A": {"Cu": [1.61, 1.62, 1.64]}, "guest_Voronoi_volume_A3": 8.5, "largest_move_of_the_host_A": 0.12, "guest_Bader_charge_e": -0.28, "guest_Hirshfeld_moment_muB": 0.0, "segregation_energy_eV": -0.04}}, {"form": "interstitial, 0.6 Å from the plane", "such_places_per_nm2": 2.88, "r²SCAN+rVV10": {"nearest_site_of_the_clean_cell_A": 1.5, "guest_to_neighbours_A": {"Cu": [1.61, 1.63, 1.63]}, "guest_Voronoi_volume_A3": 8.7, "largest_move_of_the_host_A": 0.11, "guest_Bader_charge_e": -0.27, "guest_Hirshfeld_moment_muB": 0.0, "segregation_energy_eV": -0.02}}, {"form": "interstitial, 4.2 Å from the plane", "such_places_per_nm2": 2.88, "r²SCAN+rVV10": {"nearest_site_of_the_clean_cell_A": 1.76, "guest_to_neighbours_A": {"Cu": [1.82, 1.82, 1.82, 1.83, 1.83, 1.84]}, "guest_Voronoi_volume_A3": 6.1, "largest_move_of_the_host_A": 0.06, "guest_Bader_charge_e": -0.27, "guest_Hirshfeld_moment_muB": 0.0, "segregation_energy_eV": 0.0}}], "lowest_form": {"segregation_energy_eV": {"r²SCAN+rVV10": -0.06, "rev-vdW-DF2": -0.1, "RPBE+D4": 0.02}, "agreement": "In r²SCAN+rVV10 and rev-vdW-DF2 the interface binds the guest. In RPBE+D4 the value is within 0.05 eV of zero. They span 0.12 eV, or 120% of the largest."}, "cohesion": {"method": "The cell is parted between its two materials by 13 Å of vacuum, with a dipole correction, and relaxed. The change in the work of separation is the guest's energy on the faces less that in its lowest form at the interface (Rice and Wang's measure), so a positive one strengthens it and a negative one embrittles it. This is ideal brittle parting, with no plasticity, and it matters only as far as the guest gathers there. r²SCAN+rVV10 relaxed 8 of the potential's forms on the faces. The two materials stay joined at the cell's second interface.", "lab_check": "This sort missed its lab check, of the sign of a guest's effect on adhesion. With the guest in the lowest form that counted on either face, r²SCAN (in some cases r²SCAN+rVV10) had the right sign in 12 of 13 cases where it lowers a measured adhesion, and in 6 of 11 where it raises one (3 of 11 before we found values on oxides' faces unsound, and stopped counting them). With the guest kept on the wire's face those were 9 of 13 and 9 of 11. Most of the measurements are loose, and a bare face can be far more reactive than a real one.", "with_the_guest_on_the_face_of_the_wire": {"form": "added, 1.0 Å beyond the outermost plane of the face of Cu", "r²SCAN+rVV10": {"guest_to_neighbours_A": {"Cu": [1.73, 1.73, 1.73]}, "largest_move_of_the_host_A": 0.04, "guest_Bader_charge_e": -0.3, "guest_Hirshfeld_moment_muB": 0.0, "change_in_work_function_eV": -0.02, "segregation_energy_eV": -0.77}, "rev-vdW-DF2": {"guest_Hirshfeld_moment_muB": 0.0}, "RPBE+D4": {"guest_Hirshfeld_moment_muB": 0.0}, "change_in_work_of_separation_eV_per_guest": {"r²SCAN+rVV10": -0.71, "rev-vdW-DF2": -0.57, "RPBE+D4": -0.73}, "at_this_coverage": {"r²SCAN+rVV10": {"J_m2": -0.11, "percent_of_the_clean_work": -10.5}}, "agreement": "The methods agree on the sign. In r²SCAN+rVV10, rev-vdW-DF2 and RPBE+D4 it lowers the work of separation of the interface. They span 0.16 eV, or 22% of the largest."}, "with_the_guest_on_the_face_of_the_other_material": {"form": "added, 1.1 Å beyond the outermost plane of the face of MoS2", "r²SCAN+rVV10": {"guest_to_neighbours_A": {"S": [1.39]}, "largest_move_of_the_host_A": 0.2, "guest_Bader_charge_e": 0.03, "guest_Hirshfeld_moment_muB": 0.08, "change_in_work_function_eV": -0.16, "segregation_energy_eV": 1.18}, "rev-vdW-DF2": {"guest_Hirshfeld_moment_muB": 0.07}, "RPBE+D4": {"guest_Hirshfeld_moment_muB": 0.08}, "change_in_work_of_separation_eV_per_guest": {"r²SCAN+rVV10": 1.25, "rev-vdW-DF2": 1.25, "RPBE+D4": 1.13}, "at_this_coverage": {"r²SCAN+rVV10": {"J_m2": 0.19, "percent_of_the_clean_work": 18.5}}, "agreement": "The methods agree on the sign. In r²SCAN+rVV10, rev-vdW-DF2 and RPBE+D4 it raises the work of this parting, which isn't the easiest. They span 0.12 eV, or 10% of the largest."}}, "structure": {"about": "The lowest form at the interface, relaxed in r²SCAN+rVV10, in Å, from the guest outwards. The interface is normal to z.", "cell": [[-10.069, 4.36, 0.0], [1.259, -10.901, 0.0], [0.0, 0.0, 24.256]], "atoms": "H 0.00 0.00 0.00; Cu -1.37 0.74 -0.44; Cu 0.05 -1.56 -0.44; Cu 1.33 0.82 -0.44; S 0.20 -1.79 1.88; S -1.65 0.74 1.88; S 1.47 1.09 1.88; Cu -1.25 -0.74 -2.52; Cu -0.01 1.46 -2.52; Cu 1.27 -0.72 -2.52; Cu -0.06 2.96 -0.48; Cu -2.54 -1.53 -0.47; Cu 2.60 -1.43 -0.48; Mo 0.01 0.01 3.45; Cu -2.53 1.44 -2.54; Cu 0.02 -2.91 -2.54; Cu 2.52 1.47 -2.54; Cu -3.84 0.70 -0.51; Cu 2.53 2.97 -0.52; Cu 1.32 -3.68 -0.51; Cu -2.60 2.92 -0.52; Cu -1.23 -3.71 -0.52; Cu 3.83 0.79 -0.53; S -2.90 -2.13 1.81; S 3.32 -1.44 1.81; S -0.39 3.61 1.81; Cu 0.00 0.00 -4.59; Cu -3.75 -0.74 -2.55; Cu 1.24 3.62 -2.55; Cu 2.52 -2.88 -2.55; Cu -2.48 -2.92 -2.57; Cu -1.28 3.61 -2.57; Cu 3.77 -0.69 -2.57; Mo -1.26 -2.89 3.41; Mo -3.14 -0.34 3.42; Mo 1.89 -2.54 3.41; Mo -1.88 2.56 3.41; Mo 3.15 0.37 3.41; Mo 1.28 2.92 3.41; S -1.04 -4.68 1.78; S 2.08 -4.33 1.78; S -4.79 0.39 1.78; S -3.53 3.27 1.78; S 4.60 1.45 1.78; S 2.73 3.98 1.77; Cu -2.50 0.00 -4.61; Cu 1.26 -2.16 -4.61; Cu 1.25 2.17 -4.61; Cu -1.24 -2.17 -4.61; Cu -1.26 2.16 -4.62; Cu 2.51 0.01 -4.62; Cu -1.28 5.07 -0.60; Cu 3.79 -3.64 -0.58; S 0.22 -1.82 4.99; S -1.69 0.75 4.99; S 1.50 1.11 4.99; Cu 1.26 -5.09 -2.59; Cu -5.03 2.93 -0.60; Cu -3.79 3.63 -2.63; S -2.95 -2.17 4.96; S 3.37 -1.45 4.95; S -0.41 3.66 4.95; Cu -3.75 -2.18 -4.61; Cu 0.00 4.35 -4.61; Cu 3.77 -2.16 -4.61; Cu 2.51 -5.80 -0.58; Cu 0.01 -4.35 -4.63; Cu -3.77 2.17 -4.63; Cu 3.77 2.18 -4.63; Cu 5.03 -2.90 -2.59; Cu -3.78 5.08 -0.65; Mo -4.39 -3.25 3.37; Mo 0.64 -5.44 3.37; Mo -5.03 2.19 3.37; Cu 2.52 -4.35 -4.60; Cu 3.78 -5.09 -2.58; Cu -2.51 4.35 -4.65; Cu -2.51 5.81 -2.63; Cu 0.01 -1.43 -6.70; Cu -1.24 0.72 -6.70; Cu 1.25 0.73 -6.70; S 2.11 -4.37 4.93; S -3.58 3.30 4.93; Mo 3.78 -5.07 3.36; Mo -3.77 5.10 3.35; Cu -2.49 -1.44 -6.68; Cu 2.51 -1.43 -6.68; Cu 0.00 2.89 -6.68; Cu 1.27 -3.61 -6.67; Cu -3.76 0.72 -6.67; Cu 2.51 2.91 -6.67; Cu -1.24 -3.62 -6.69; Cu -2.51 2.89 -6.69; Cu 3.76 0.74 -6.69; Cu 5.03 -5.83 -0.57; S 0.01 0.01 7.98; Cu 5.05 -4.36 -4.60; Cu -5.04 4.37 -4.65; Cu -5.03 5.82 -2.63; S 5.23 -3.97 4.93; S -2.30 6.17 4.93; Cu 3.78 -3.62 -6.64; Cu -1.25 5.09 -6.67; S -1.27 -2.92 8.03; S -3.16 -0.36 8.03; S 1.91 -2.55 8.03; S -1.89 2.58 8.03; S 3.18 0.36 8.03; S 1.27 2.94 8.03; Cu -5.01 7.25 -0.60; Cu 3.77 -6.55 -4.60; Cu -5.04 2.91 -6.67; Cu -3.76 6.55 -4.65; Cu -1.24 -0.73 -8.80; Cu 1.27 -0.71 -8.80; Cu -0.01 1.46 -8.80; Cu 2.52 -5.81 -6.64; Cu -3.77 5.09 -6.69; Cu 5.05 -7.27 -2.59; Cu 0.03 -2.88 -8.76; Cu -2.51 1.43 -8.76; Cu 2.50 1.48 -8.76; S 4.01 -6.87 4.93; S -5.43 5.84 4.93; Cu -3.76 -0.74 -8.71; Cu 2.54 -2.88 -8.71; Cu 1.24 3.65 -8.71; Cu -2.50 -2.90 -8.73; Cu 3.77 -0.71 -8.73; Cu -1.26 3.63 -8.73; Mo 0.21 -1.80 9.55; Mo -1.66 0.74 9.55; Mo 1.48 1.09 9.55; S 0.63 -5.43 8.06; S -5.01 2.18 8.06; S 4.40 3.27 8.06; Cu 1.28 -5.07 -8.68; Cu -3.77 3.63 -8.71; Cu 5.05 -5.81 -6.64; S -3.77 5.10 8.07; S 3.78 -5.08 8.07; Mo -2.93 -2.17 9.59; Mo 3.36 -1.45 9.59; Mo -0.41 3.64 9.59; Cu 5.04 -2.91 -8.68; Cu 3.78 -5.08 -8.64; Mo -1.05 -4.71 9.62; Mo -3.55 3.28 9.62; Mo -4.81 0.38 9.62; Mo 2.10 -4.35 9.62; Cu -2.50 5.83 -8.71; Cu 0.01 0.01 -10.86; Cu -5.03 7.28 -6.67; S 0.01 0.01 11.11; Cu -1.23 -2.23 -10.83; Cu -2.56 -0.05 -10.82; Cu 1.34 -2.18 -10.82; Cu -1.32 2.20 -10.83; Cu 2.57 0.06 -10.83; Cu 1.24 2.26 -10.82; S -3.10 -0.33 11.16; S -1.25 -2.85 11.16; S 1.86 -2.51 11.16; S -1.84 2.53 11.16; S 1.26 2.87 11.16; S 3.11 0.35 11.16; Cu -3.79 -2.22 -10.73; Cu 0.05 -4.37 -10.74; Cu -3.81 2.17 -10.74; Cu 3.83 -2.17 -10.73; Cu -0.02 4.41 -10.73; Cu 3.78 2.23 -10.74; Cu -5.04 5.83 -8.71; Cu 2.57 -4.35 -10.68; Cu -2.54 4.37 -10.72; Cu 5.03 -7.25 -8.68; S -4.40 -3.26 11.21; S 0.64 -5.44 11.21; S -5.03 2.19 11.21; Mo -5.45 5.82 9.62; Mo 3.99 -6.90 9.62; Cu 5.03 -4.39 -10.68; Cu -5.01 4.39 -10.72; S 3.78 -5.08 11.22; S -3.77 5.10 11.23; Cu 3.76 -6.50 -10.68; Cu -3.76 6.52 -10.72"}, "run_times": ["r²SCAN+rVV10 stresses of the perfect crystal, for its lattice, in the DFT code (1 atoms): 5 s on 16 vCPUs (AMD EPYC).", "relaxations with the learned potential PET-MAD, which propose the guest's sites, 4 runs (108 to 186 atoms): 80 to 488 s each on 16 vCPUs (AMD EPYC, Intel Xeon).", "r²SCAN+rVV10 relaxation, 4 runs (108 to 109 atoms): 99 to 830 s each on 8 vCPUs (AMD EPYC, Intel Xeon).", "r²SCAN+rVV10 single point, with a search for lower electronic states, in the DFT code, 3 runs (108 to 109 atoms): 856 to 1,613 s each on 16 vCPUs (Intel Xeon).", "rev-vdW-DF2 stresses of the perfect crystal, for its lattice, in the DFT code (1 atoms): 6 s on 16 vCPUs (AMD EPYC).", "rev-vdW-DF2 single point, with a search for lower electronic states, in the DFT code, 2 runs (108 to 109 atoms): 297 to 458 s each on 16 vCPUs (AMD EPYC, Intel Xeon).", "RPBE+D4 stresses of the perfect crystal, for its lattice, in the DFT code (1 atoms): 6 s on 16 vCPUs (AMD EPYC).", "RPBE+D4 single point, with a search for lower electronic states, in the DFT code, 2 runs (108 to 109 atoms): 387 to 388 s each on 16 vCPUs (Intel Xeon).", "r²SCAN+rVV10 relaxation, 12 runs (186 to 187 atoms): 244 to 837 s each on 16 vCPUs (AMD EPYC, AMD EPYC 9755, Intel Xeon, Intel Xeon 6975P-C).", "r²SCAN+rVV10 relaxation, 13 runs (185 to 187 atoms): 17 to 77 s each on one H100.", "r²SCAN+rVV10 single point, with a search for lower electronic states, in the DFT code (186 atoms): 4,333 s on 32 vCPUs (Intel Xeon).", "r²SCAN+rVV10 single point, with a search for lower electronic states, in the DFT code, 10 runs (186 to 187 atoms): 55 to 86 s each on one H100.", "rev-vdW-DF2 single point, with a search for lower electronic states, in the DFT code, 5 runs (186 to 187 atoms): 35 to 61 s each on one H100.", "RPBE+D4 single point, with a search for lower electronic states, in the DFT code, 5 runs (186 to 187 atoms): 33 to 56 s each on one H100."]}